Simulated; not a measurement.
{"formula": "FeNiPt", "space_group": "Amm2", "property": "electric field gradients and quadrupole couplings", "method": {"name": "r²SCAN", "program": "our DFT code", "known_error": "These runs use our DFT code's usual PAW data, as the ground state did."}, "notes": ["The gradients are for atoms at rest. Vzz is the tensor's principal value of largest size. A coupling is the size of eQVzz/h, for the isotope's tabulated quadrupole moment Q (Stone, IAEA, INDC(NDS)-0833, 2021). A site's number counts its element's sites in the structure's order.", "Spin–orbit coupling is left out, which can move the gradients at and beside Pt. In our tests it moved some heavy elements' by next to nothing, and Bi's in Bi₂Se₃ by over half.", "The gradients are those of the magnetic state, whose order, uneven filling of the orbitals or slight distortion can give a site a gradient or an asymmetry that the structure's symmetry forbids. Where it makes a site's atoms differ, the largest is given. An NQR line leaves out the hyperfine field of that order, which would split it.", "The remaining notes are on the crystal's structure and ground state.", "r²SCAN puts the magnetic metals Cr, Fe and Co too low in energy beside many of their compounds, so one that has been made can seem unstable, most of all where that element is among its competing phases.", "r²SCAN can give a metal moments that are too large, or that the real one lacks, and can choose the wrong order."], "caution": "Some of these results are doubtful; see the notes after them.", "values": {"sites": {"Fe1": {"Vzz_1e21_V_per_m2": -2.34, "asymmetry": 0.32}, "Fe2": {"Vzz_1e21_V_per_m2": 1.32, "asymmetry": 0.74}, "Ni1": {"Vzz_1e21_V_per_m2": 1.06, "asymmetry": 0.82, "isotope": "61Ni", "quadrupole_coupling_size_MHz": 4.15, "highest_NQR_line_MHz": 2.3}, "Ni2": {"Vzz_1e21_V_per_m2": -2.29, "asymmetry": 0.2, "isotope": "61Ni", "quadrupole_coupling_size_MHz": 8.97, "highest_NQR_line_MHz": 4.51}, "Pt1": {"Vzz_1e21_V_per_m2": 5.04, "asymmetry": 0.33, "Vzz_axis": "along b"}, "Pt2": {"Vzz_1e21_V_per_m2": 4.96, "asymmetry": 0.65, "Vzz_axis": "along b"}}}, "structure": {"cell": {"a": 3.783, "b": 3.625, "c": 11.228}, "sites": [["Fe", "2a", 0, 0, 0], ["Fe", "2b", 0.5, 0, 0.1752], ["Ni", "2a", 0, 0, 0.3458], ["Ni", "2b", 0.5, 0, 0.5087], ["Pt", "2a", 0, 0, 0.6663], ["Pt", "2b", 0.5, 0, 0.8443]], "relaxed_in": "r²SCAN", "starting_structure": "a calculated one from the Alexandria database"}, "ground_state": {"method": "r²SCAN", "program": "our DFT code", "energy_above_hull_meV_per_atom": 36, "magnetic_order": "ferromagnetic"}, "notes_on_the_results": {"notes": ["By Löwdin's projections in our DFT code, Pt1's d orbitals hold 9.08 electrons, and dxy + dx²−y² − (dxz + dyz)/2 − dz² is −0.03, with z along the axis of Vzz; Pt2's d orbitals hold 9.07 electrons, and dxy + dx²−y² − (dxz + dyz)/2 − dz² is −0.02, with z along the axis of Vzz. These counts move charge from anions to cations, so they compare only between sites with like neighbours, and to about 0.03 electron. A positive imbalance makes Vzz more positive, but uneven p orbitals, which aren't counted, often outweigh it.", "The gradient at Pt1 and Pt2 is what is left of large parts that cancel.", "The gradient at Ni1 and Ni2 is less sure than the known error says. In our repeats of gradients over 0.3 × 10²¹ V/m² that passed our other checks, our DFT code's and VASP's sizes differed by over a quarter at 17 of 48 sites of Ni, against 4% of the sites of most other elements.", "At Fe1, Fe2, Ni1 and Ni2, a coarser mesh of k-points may change the gradient by up to a quarter, or by 0.04 × 10²¹ V/m² where it is small.", "We haven't compared a gradient at Pt1 and Pt2 with measurement, so the known error doesn't cover it.", "Where the asymmetry is near 1, Vzz's sign and axis say little."]}, "run_times": {"this_property": ["Our DFT code, r²SCAN single point with electric field gradients (6 atoms, 5,346 k-points, spin-polarised): 73 s on 16 vCPUs (Intel Xeon).", "Our DFT code, r²SCAN single point with electric field gradients on a coarser k-mesh as a check (6 atoms, 2,304 k-points, spin-polarised): 2.0 min on 4 vCPUs (Intel Xeon).", "Our DFT code, r²SCAN single point (6 atoms, 1,200 k-points, spin-polarised): 2.8 min on 4 vCPUs (AMD EPYC).", "Together these used 38 vCPU-minutes."]}}